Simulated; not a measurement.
{"material": "amorphous SiO₂/largely crystalline HfO₂ with an oxide layer of Ac, at 3.6×10¹⁴ cations/cm²", "family": "thinner and thicker dipole layers between amorphous silica and largely crystalline hafnia", "design": {"dopant": "Ac", "codopant": null, "share": 50, "cations": 4}, "added_cations_1e14_per_cm2": {"Ac": 3.63}, "method": "Learned potentials made this structure. NEP89 quenched the two films, and PET-MAD relaxed them, and then, with every mass set to 25 u, melted the middle of the stack at 5000 K, held it at 3200 K for 4.5 ps, cooled it to 1400 K in 9 ps and then to 100 K, and relaxed it. r²SCAN at 500 eV (PAW, Γ point, dipole correction) then relaxed it for up to 12 steps, towards 0.12 eV/Å. Atoms tagged 0 stayed where the potentials put them, and those tagged 2 moved as one body. The undoped stacks' and crystalline oxides' values were calculated beforehand in the DFT code, with the same PAW files. A threshold shift is the vacuum step of a blank, which is the same stack with a layer of HfO₂, less this stack's. The blank's layer has as many cations as this one. What HSE06 adds to the blank is taken from a blank with eight. No cell was tested for whether bonds still join the silica to the hafnia.", "check_against_measurements": "At this dose the method failed its check. With La, Al and Y, mean shifts from the blank were 0.165 V off, where predicting no shift gives 0.166, though the three came out in the measured order. From the stack with no layer, which wasn't the check's zero, they were 0.05 V off. The measured values were interpolated or scaled from other doses, and the other elements and quantities are unchecked at this one. No measured shift was compared for Ac.", "limits": "There is no silicon channel, gate metal or fixed charge, and the layer was put at the interface by hand. The potentials have no explicit long-range electrostatics. PET-MAD's energies favour large dipoles more than r²SCAN's do, so it probably exaggerates differences between layers. The slab's free faces can set its gap. The melt's height is fixed by an assumed volume for each oxide, which the added thickness mostly repeats.", "note": "This is one small glass. Its step scatters from glass to glass by 0.6 to 1.2 V, depending on the layer, so only the mean of many is a prediction. A state's shares are as the DFT code divides it among the atoms, and another division would give other shares.", "zero_of_the_shifts": "The blank only adds HfO₂ to HfO₂, which should shift nothing, yet its vacuum step lies 0.21 ± 0.05 V from that of the stack with no layer, for an unknown cause. So the zero of these shifts is unsure by about that much, and those from the blank were mostly more negative than the measured ones.", "threshold_shift_of_all_cells_V": {"mean": -0.321, "standard_error": 0.074, "cells": 128, "mean_from_the_stack_with_no_layer": -0.108}, "r2SCAN": {"vacuum_step_hafnia_less_silica_eV": -0.64, "slab_gap_eV": 4.259, "highest_filled_state_shares": {"O": 0.92, "Si": 0.01, "Hf": 0.02, "Ac": 0.05}, "lowest_empty_state_shares": {"O": 0.68, "Si": 0.11, "Hf": 0.04, "Ac": 0.17}, "threshold_shift_V": -1.238, "largest_force_left_eV_per_angstrom": 0.066, "dopants": {"Ac": {"effective_coordination_number": 4.8, "oxygen_bond_angstrom": 2.469, "share_of_its_oxygens_on_Si": 0.61, "share_of_its_oxygens_on_Hf": 0.44}}, "Si_O_Si_bridges": 44, "oxygens_on_one_Si": 8, "O_O_bonds": 0}, "structure_from_the_learned_potentials": {"cell_angstrom": [10.5, 10.5, 28.0], "elements": "O Si Si O O Si Si O O Si O O O O O O Si Si O O O O O Si O O O O O Si O O Si Si Si O O O O O Si O Si O O Si O Si O O O O O O Si Si Si O Si O Si O O O O O Si Si Si O O O O O Hf O O O O O Hf O Hf O Hf O O O O Hf O O O O O Hf O Hf Hf O Hf O O Hf Hf O O O O Hf O O Hf O O Hf Hf O Hf Hf O Hf Hf O O O Hf O O O O Hf O Hf O O Hf Hf O O O O O O Ac O Ac O O O Ac Ac O O", "tags": "1000100101101101111100110000111110100111001011001001100111001011001001112222122121212212112222211222212112121122122112121111112121122112221111111111111111", "positions_angstrom": [[0.363, 2.703, 10.402], [0.858, 0.258, 6.408], [0.683, 7.931, 6.06], [0.767, 7.976, 7.69], [6.76, 2.176, 13.303], [5.648, 7.048, 6.314], [1.409, 3.101, 6.473], [5.207, 2.856, 11.254], [6.904, 7.275, 5.262], [3.496, 2.173, 14.4], [0.011, 9.057, 11.982], [8.52, 2.298, 7.935], [4.26, 1.304, 13.204], [5.8, 0.21, 11.652], [2.857, 6.079, 7.779], [2.044, 1.561, 14.568], [4.599, 2.685, 9.755], [5.602, 1.722, 12.361], [9.262, 7.048, 11.127], [1.866, 8.839, 10.043], [10.346, 3.455, 6.214], [1.143, 9.414, 5.526], [9.892, 4.91, 15.415], [9.37, 8.649, 10.904], [4.306, 6.373, 5.658], [8.108, 4.556, 6.714], [7.948, 8.412, 7.347], [8.141, 2.042, 5.462], [7.972, 9.298, 11.38], [7.349, 2.434, 9.079], [9.016, 4.475, 11.218], [4.336, 4.046, 8.885], [5.316, 6.498, 11.4], [8.178, 8.204, 5.726], [6.42, 9.41, 10.952], [1.36, 10.481, 7.93], [1.685, 6.778, 5.532], [3.567, 3.721, 13.886], [6.344, 9.376, 9.352], [2.256, 7.727, 12.541], [8.206, 0.493, 6.016], [6.148, 6.028, 7.462], [9.438, 2.874, 11.229], [6.993, 0.261, 7.11], [3.118, 6.15, 14.765], [1.653, 8.929, 11.669], [1.627, 2.932, 8.06], [8.802, 3.104, 6.539], [9.895, 9.234, 9.488], [5.395, 8.51, 7.044], [6.852, 3.969, 8.965], [8.184, 2.114, 10.438], [3.061, 2.145, 10.001], [9.749, 0.4, 6.53], [2.838, 5.842, 6.186], [1.744, 3.084, 9.65], [8.36, 5.809, 10.603], [6.813, 5.988, 11.064], [6.639, 9.308, 7.779], [1.596, 1.596, 5.84], [4.247, 5.18, 14.206], [2.412, 4.269, 5.9], [5.513, 8.164, 11.591], [5.815, 1.775, 9.06], [9.667, 7.594, 5.536], [8.064, 9.692, 5.021], [3.38, 5.34, 9.169], [0.899, 9.18, 8.781], [7.376, 5.182, 8.031], [8.415, 5.969, 8.986], [9.604, 2.346, 12.716], [2.095, 4.674, 9.944], [4.62, 6.667, 21.168], [4.29, 8.417, 22.979], [3.142, 10.167, 22.553], [7.099, 4.917, 22.932], [0.951, 6.656, 17.127], [9.543, 8.42, 22.976], [7.142, 10.17, 20.973], [1.075, 4.944, 19.183], [0.478, 1.417, 21.446], [4.864, 5.891, 12.817], [5.735, 4.916, 21.454], [8.91, 6.702, 17.288], [3.145, 3.167, 22.55], [1.847, 4.922, 22.929], [8.667, 4.961, 19.11], [7.148, 6.661, 20.971], [3.155, 1.182, 18.542], [7.317, 10.148, 18.828], [4.618, 3.167, 21.16], [4.616, 10.17, 21.168], [9.869, 6.671, 21.163], [1.845, 1.417, 22.919], [9.542, 4.922, 22.979], [9.837, 1.427, 17.449], [0.675, 8.394, 19.205], [8.398, 6.668, 22.556], [5.733, 1.419, 21.458], [9.54, 1.413, 22.974], [8.396, 3.168, 22.561], [4.066, 8.744, 15.79], [1.892, 3.171, 20.966], [2.024, 3.025, 18.818], [5.118, 4.958, 17.343], [7.148, 3.168, 20.975], [8.514, 8.477, 19.046], [9.868, 3.171, 21.171], [0.708, 1.421, 19.343], [4.874, 1.62, 17.586], [9.862, 10.167, 21.158], [7.101, 8.417, 22.925], [10.042, 4.943, 17.465], [1.892, 10.164, 20.966], [1.897, 6.667, 20.966], [7.483, 3.23, 18.904], [7.527, 6.722, 18.862], [4.287, 1.422, 22.979], [4.81, 8.27, 17.535], [3.144, 6.666, 22.554], [3.736, 3.566, 17.933], [1.87, 10.176, 18.875], [2.033, 6.815, 18.791], [5.434, 4.917, 15.287], [3.177, 8.657, 18.683], [0.713, 10.296, 17.27], [0.483, 4.921, 21.452], [3.737, 6.348, 17.879], [1.849, 8.419, 22.923], [8.488, 1.414, 18.993], [4.407, 1.826, 15.676], [8.396, 10.167, 22.555], [7.098, 1.422, 22.934], [9.89, 8.523, 17.314], [5.995, 8.397, 19.331], [4.289, 4.913, 22.973], [0.482, 8.421, 21.448], [5.73, 8.418, 21.454], [10.357, 8.575, 15.308], [5.991, 1.525, 19.344], [6.255, 3.149, 17.246], [8.773, 3.296, 17.283], [6.06, 4.911, 19.228], [8.635, 10.132, 17.207], [8.057, 3.37, 14.85], [2.21, 10.246, 12.378], [0.839, 6.586, 14.54], [4.242, 6.294, 10.192], [6.207, 6.761, 17.283], [9.386, 1.558, 15.493], [4.03, 9.224, 13.634], [0.154, 0.417, 13.951], [5.727, 10.218, 17.471], [0.769, 3.09, 17.326]]}, "structure_after_r2SCAN": {"cell_angstrom": [10.5, 10.5, 28.0], "elements": "O Si Si O O Si Si O O Si O O O O O O Si Si O O O O O Si O O O O O Si O O Si Si Si O O O O O Si O Si O O Si O Si O O O O O O Si Si Si O Si O Si O O O O O Si Si Si O O O O O Hf O O O O O Hf O Hf O Hf O O O O Hf O O O O O Hf O Hf Hf O Hf O O Hf Hf O O O O Hf O O Hf O O Hf Hf O Hf Hf O Hf Hf O O O Hf O O O O Hf O Hf O O Hf Hf O O O O O O Ac O Ac O O O Ac Ac O O", "tags": "1000100101101101111100110000111110100111001011001001100111001011001001112222122121212212112222211222212112121122122112121111112121122112221111111111111111", "positions_angstrom": [[0.392, 2.738, 10.376], [0.858, 0.258, 6.408], [0.683, 7.931, 6.06], [0.767, 7.976, 7.69], [6.87, 2.383, 13.275], [5.648, 7.048, 6.314], [1.409, 3.101, 6.473], [5.266, 2.956, 11.223], [6.904, 7.275, 5.262], [3.619, 2.491, 14.379], [0.048, 9.179, 11.989], [8.52, 2.298, 7.935], [4.363, 1.507, 13.248], [5.868, 0.34, 11.679], [2.857, 6.079, 7.779], [2.152, 1.951, 14.564], [4.636, 2.716, 9.748], [5.696, 1.882, 12.38], [9.298, 7.155, 11.056], [1.88, 8.916, 10.034], [10.346, 3.455, 6.214], [1.143, 9.414, 5.526], [9.951, 5.442, 15.408], [9.414, 8.76, 10.911], [4.306, 6.373, 5.658], [8.108, 4.556, 6.714], [7.948, 8.412, 7.347], [8.141, 2.042, 5.462], [8.012, 9.406, 11.369], [7.37, 2.447, 9.098], [9.056, 4.578, 11.089], [4.358, 4.059, 8.845], [5.367, 6.642, 11.312], [8.178, 8.204, 5.726], [6.467, 9.548, 10.938], [1.36, 10.481, 7.93], [1.685, 6.778, 5.532], [3.73, 4.023, 13.813], [6.381, 9.466, 9.34], [2.336, 7.894, 12.485], [8.206, 0.493, 6.016], [6.148, 6.028, 7.462], [9.475, 2.988, 11.195], [6.993, 0.261, 7.11], [3.297, 6.501, 14.767], [1.695, 9.1, 11.659], [1.627, 2.932, 8.06], [8.802, 3.104, 6.539], [9.901, 9.306, 9.467], [5.395, 8.51, 7.044], [6.852, 3.969, 8.965], [8.232, 2.169, 10.444], [3.103, 2.164, 9.988], [9.749, 0.4, 6.53], [2.838, 5.842, 6.186], [1.785, 3.102, 9.651], [8.403, 5.922, 10.524], [6.856, 6.106, 10.976], [6.639, 9.308, 7.779], [1.596, 1.596, 5.84], [4.365, 5.481, 14.176], [2.412, 4.269, 5.9], [5.554, 8.296, 11.5], [5.844, 1.78, 9.067], [9.667, 7.594, 5.536], [8.064, 9.692, 5.021], [3.419, 5.357, 9.161], [0.899, 9.18, 8.781], [7.376, 5.182, 8.031], [8.437, 6.017, 8.906], [9.652, 2.598, 12.708], [2.151, 4.686, 9.951], [4.8, 7.293, 21.129], [4.469, 9.042, 22.94], [3.321, 10.793, 22.514], [7.278, 5.543, 22.894], [1.095, 7.216, 17.102], [9.722, 9.046, 22.937], [7.321, 10.796, 20.934], [1.22, 5.552, 19.171], [0.657, 2.043, 21.408], [4.942, 6.117, 12.751], [5.914, 5.542, 21.415], [9.051, 7.3, 17.275], [3.324, 3.792, 22.512], [2.026, 5.548, 22.89], [8.805, 5.554, 19.079], [7.327, 7.287, 20.932], [3.3, 1.798, 18.523], [7.48, 10.752, 18.792], [4.797, 3.793, 21.121], [4.795, 10.796, 21.129], [10.048, 7.296, 21.124], [2.025, 2.043, 22.88], [9.722, 5.548, 22.94], [10.0, 2.023, 17.415], [0.83, 9.009, 19.176], [8.577, 7.293, 22.517], [5.912, 2.045, 21.419], [9.72, 2.039, 22.936], [8.575, 3.794, 22.522], [4.208, 9.271, 15.784], [2.072, 3.797, 20.928], [2.176, 3.643, 18.775], [5.257, 5.555, 17.285], [7.327, 3.793, 20.936], [8.663, 9.072, 19.028], [10.048, 3.797, 21.132], [0.864, 2.036, 19.304], [5.015, 2.215, 17.564], [10.041, 10.793, 21.119], [7.28, 9.043, 22.886], [10.155, 5.516, 17.438], [2.072, 10.79, 20.927], [2.076, 7.292, 20.927], [7.624, 3.816, 18.862], [7.667, 7.32, 18.812], [4.466, 2.047, 22.94], [4.957, 8.866, 17.523], [3.324, 7.292, 22.515], [3.886, 4.169, 17.886], [2.02, 10.792, 18.826], [2.178, 7.421, 18.75], [5.6, 5.321, 15.224], [3.312, 9.268, 18.634], [0.87, 10.881, 17.22], [0.662, 5.547, 21.413], [3.897, 6.944, 17.887], [2.028, 9.045, 22.884], [8.645, 2.007, 18.973], [4.538, 2.292, 15.674], [8.575, 10.792, 22.516], [7.278, 2.047, 22.895], [10.037, 9.113, 17.301], [6.158, 8.987, 19.302], [4.468, 5.539, 22.935], [0.661, 9.046, 21.409], [5.91, 9.044, 21.416], [10.449, 9.083, 15.304], [6.15, 2.149, 19.318], [6.398, 3.733, 17.207], [8.911, 3.859, 17.261], [6.205, 5.525, 19.171], [8.781, 10.717, 17.193], [8.121, 3.794, 14.818], [2.252, 10.433, 12.331], [0.971, 7.032, 14.553], [4.294, 6.359, 10.118], [6.349, 7.355, 17.208], [9.559, 2.083, 15.485], [4.138, 9.386, 13.567], [0.268, 0.756, 13.979], [5.874, 10.815, 17.473], [0.924, 3.704, 17.296]]}, "run_times": ["melt and quench of 2 cells with the learned potential PET-MAD, 64 runs (154 atoms): 1,925 to 4,629 s each on 4 vCPUs (AMD EPYC, Intel Xeon).", "r²SCAN relaxation, 128 runs (154 atoms): 229 to 1,231 s each on 16 vCPUs (AMD EPYC, Intel Xeon).", "HSE06 single point, 4 runs (154 atoms): 626 to 1,275 s each on 16 vCPUs (AMD EPYC)."]}